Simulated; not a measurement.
{"what": "Modifying a surface, as before an etch: added H, on bare 4H-SiC(11-20)", "coverage": "2 H atoms in the cell, which is 1.9 per nm², or 1 for each (1×1) cell of the unreconstructed face", "series": "The coverage changes, through 2, 4, 8, 12, 16, 20, 24 and 32 in the cell.", "method": "Plane-wave PAW DFT in our DFT code, with a smooth cutoff centred on 570 eV, a Γ-centred 3×3 mesh, a dipole correction, and Gaussian smearing of 0.02 eV, extrapolated to zero. Slabs and gases were relaxed in r²SCAN+rVV10. RPBE, rev-vdW-DF2 and HSE06 are single points on the r²SCAN+rVV10 structures and lattice, and of those only rev-vdW-DF2 has dispersion. The cell keeps the untreated lattice, so a modified layer can be strained. Energies have no zero-point, thermal or spin–orbit terms, and none is a barrier. Each slab's energy had a search for lower electronic states, spin-polarised ones included (a lighter one in HSE06). Each gas is the lowest of a few shapes, in each functional's own lowest spin, which needn't be the measured ground state.", "starting_surface": "C₅₆Si₅₆, over 107.2 Å². The slab was cut from the bulk crystal, with 7 atomic layers and a bare, relaxed back. The lowest 3 are held. The best arrangements from annealing with the learned potential PET-MAD-S were at most 0.01 eV lower in DFT.", "search": "Basin hopping with short anneals, on the learned potentials PET-MAD-XS and PET-MAD-S (1.6), which have no spin, tried 5,270 structures, with the added atoms on the surface, in its bonds and beneath it. The lowest structures with other added elements were also tried here, first on a learned potential. The surface's own atoms could move, but none was added or lost. A structure didn't count if a molecule had come off (but for a hydride that hydrogen bonds hold), if two like added atoms had bonded, if one lay among the held atoms, or if it stood over 6 Å above the starting top. DFT calculated 16 of them and relaxed 9, with PET-MAD-S choosing the optimiser's steps. DFT ranked them without spin, apart from the few that had a search for lower states, and then tried 5 of the others again with spin. The lowest in this cell needn't be the real surface's form, nor one that it can reach.", "known_errors": "This kind's check against measurements passed for structures, and missed for energies and levels. In r²SCAN+rVV10, 25 bond lengths of adatoms on metals, Si and Ge were off by a mean 1.3% (0.03 Å), and the commonest site was right in all 30 layers, though for I on Ni(100) the lowest structure was a rebuilt one, and not the measured overlayer. It overbound H, O, Cl and I on metals by a mean 12% of the bond to the free atom (0.41 eV in 14 cases, against a mark of 8%), and by 28% in the four with a halogen. On those 14, rev-vdW-DF2 erred by 12% and RPBE by 5%. They take the lowest calculated coverage, which can be below the measured one. In r²SCAN+rVV10, eight changes of a work function, ionisation energy or electron affinity were off by a mean 38% (0.51 eV, against a mark of 25%), and 11 of 12 measured signs were right. The largest error was 87% (2.6 eV), for O on diamond, where the search found a rebuilt layer that the real surface needn't have. No binding energy was checked on a semiconductor. Against nine measured enthalpies of reactions among main-group gases, the bare electronic energies were off by a mean 2% (0.16 eV) in r²SCAN+rVV10, 8% in RPBE, 5% in rev-vdW-DF2 and 2% in HSE06. Against four of tungsten's fluorides, which also lack spin–orbit coupling, r²SCAN+rVV10 overbound by a mean 7% (0.9 eV). Removal energies haven't been checked against measurements, and aren't etch rates. They can jump by several eV between coverages, with how well the hole heals. Of about 1,600 whose remaining atoms another calculation also reached, a fifth were over 10% lower with the rest in its lowest known form. RPBE's removal energies can be far below the others'. In one test each on Si, TiN and HfO₂, relaxing the slabs in RPBE at its own volume raised them by 1, 5 and 19% (up to 0.65 eV), which closed under a fifth of that difference. A second search, twice as hard and from another seed, ended over 0.05 eV a cell above or below the first in 3 of 78 plain overlayers, and in 33 of 76 rebuilt layers. Those 33 differed by a median 3% of the mean reaction energy (0.04 eV), and four by over 10%. On the same structures and one k-point, VASP differed from our DFT code by a mean 0.7% in both 173 reaction energies (0.01 eV) and 100 removal energies (0.03 eV).", "lowest_structure_in_r²SCAN+rVV10": "The added atoms lie on the surface, and break none of its back bonds.", "reaction_energies_eV (negative is downhill)": [{"reaction": "1/2 H₂(g) → H(surface)", "mean_from_the_starting_surface": {"r²SCAN+rVV10": -1.27, "RPBE": -1.09, "rev-vdW-DF2": -1.2, "HSE06": -1.27}, "methods_on_its_sign": "they agree"}, {"reaction": "H(g) → H(surface)", "mean_from_the_starting_surface": {"r²SCAN+rVV10": -3.6, "RPBE": -3.37, "rev-vdW-DF2": -3.63, "HSE06": -3.53}, "methods_on_its_sign": "they agree"}], "taking_off_an_atom": {"about": "The energy to take one atom of the surface into the gas, alone or with ligands from within 5 Å. PET-MAD-S ranked up to 12 unlike atoms that have enough within that reach, mostly with only their own and the nearest others, and DFT relaxed what the easiest of those left behind. That had no further search, so each value is an upper bound on its reaction's energy in this cell. A lone atom was taken from a modified site. Bonds and moves are net changes, since a like atom can drop into the hole. Only these products were tried.", "from_this_surface": [{"leaves_as": "SiH(g)", "its_unpaired_electrons_in_r²SCAN+rVV10": 1, "energy_eV": {"r²SCAN+rVV10": 7.47, "RPBE": 5.99, "rev-vdW-DF2": 6.66, "HSE06": 7.25}, "methods_on_the_sign": "they agree", "bonds_cut": {"C–Si": 3, "Si–H": 1}, "net_bonds_gained_by_the_rest": {"C–C": 2, "C–Si": -2}, "its_ligands": "It had none of its 1 ligand, and took 1 from other atoms.", "atoms_tried": 10, "largest_move_of_the_rest_Å": 2.29}], "from_the_starting_surface": [{"leaves_as": "Si(g)", "its_unpaired_electrons_in_r²SCAN+rVV10": 2, "energy_eV": {"r²SCAN+rVV10": 7.31, "RPBE": 6.17, "rev-vdW-DF2": 6.78, "HSE06": 7.17}, "methods_on_the_sign": "they agree", "bonds_cut": {"C–Si": 3}, "net_bonds_gained_by_the_rest": {"C–C": 2, "C–Si": -2}, "atoms_tried": 3, "largest_move_of_the_rest_Å": 2.42, "with_the_rest_in_its_lowest_known_form": {"about": "Another calculation reached a lower structure of the remaining atoms, by taking SiS off the surface with added S (1 in the cell). Getting there from this one may take several hops, which weren't calculated.", "energy_eV": {"r²SCAN+rVV10": 7.08, "RPBE": 5.91, "rev-vdW-DF2": 6.54, "HSE06": 6.98}}}]}, "the_modified_layer": {"about": "All in r²SCAN+rVV10, as means over each group. For the surface's own atoms, two numbers are the values before and after the modification. Bonds are judged by distance. A back bond joins two of the starting surface's atoms, other than H and terminal groups, and counts as broken once it's 25% longer or another atom has gone into it. ICOHP (more negative for a stronger covalent bond, and not a bond energy) and the bond order ICOBI come from our DFT code's own, still provisional projection, and compare only between bonds of the same elements. Bader's charges are left out where their basins are in doubt. Löwdin's depend on the projection, and show only trends.", "added_atoms": [{"atoms": "1 H, bonded to 1 C", "height_over_those_Å": 0.88, "Bader_charge_e": 0.04, "Löwdin_charge_e": 0.22, "H–C": {"length_Å": 1.098, "ICOHP_eV": -7.95, "ICOBI": 0.9}}, {"atoms": "1 H, bonded to 1 Si", "height_over_those_Å": 1.21, "Bader_charge_e": -0.7, "Löwdin_charge_e": -0.08, "H–Si": {"length_Å": 1.479, "ICOHP_eV": -6.42, "ICOBI": 0.9}}], "lowest_and_highest_added_atom_over_the_starting_top_Å": [0.87, 1.25], "mean_distance_to_the_nearest_like_added_atom_Å": {"H": 3.01}, "the_surface's_atoms": [{"atoms": "1 C, bonded to 1 H of the added atoms", "rise_Å": -0.01, "Bader_charge_e": [-2.78, -2.19], "change_of_Löwdin_charge_e": 0.12, "back_bonds_an_atom": {"before": 3.0, "kept": 3.0}, "kept_back_bonds": {"to": "Si", "length_Å": [1.799, 1.876], "ICOHP_eV": [-8.53, -7.19], "ICOBI": [1.011, 0.848]}}, {"atoms": "1 Si, bonded to 1 H of the added atoms", "rise_Å": 0.27, "Bader_charge_e": [2.76, 2.89], "change_of_Löwdin_charge_e": -0.19, "back_bonds_an_atom": {"before": 3.0, "kept": 3.0}, "kept_back_bonds": {"to": "C", "length_Å": [1.796, 1.876], "ICOHP_eV": [-8.46, -7.0], "ICOBI": [1.013, 0.834]}}], "broken_back_bonds_in_the_cell": 0}, "levels_eV": {"about": "The edges are the highest filled and lowest empty levels on the mesh, from the vacuum over the top face. The whole slab's are often states of its untreated back, so the upper half's take only levels with a third or more of their weight above about the starting slab's middle, and can jump by 1 eV or more as a level crosses that share. They are a thin slab's, which may be surface states, and aren't the bulk's ionisation energy or electron affinity.", "edges": {"r²SCAN+rVV10": {"before": {"whole_slab": [-5.64, -4.63], "upper_half": [-5.64, -4.63]}, "after": {"whole_slab": [-5.48, -4.44], "upper_half": [-5.48, -4.44]}}, "HSE06": {"before": {"whole_slab": [-5.95, -4.39], "upper_half": [-5.95, -4.39]}, "after": {"whole_slab": [-5.79, -4.2], "upper_half": [-5.79, -4.2]}}}, "rise_of_the_vacuum_level_over_the_held_atoms'_potential": {"r²SCAN+rVV10": -0.16, "RPBE": -0.15, "rev-vdW-DF2": -0.16, "HSE06": -0.16}}, "other_structures": {"others_that_r²SCAN+rVV10_relaxed_to_within_0.01_to_0.2_eV_a_cell": 0, "some_with_other_sites_or_bonds (which needn't be the next lowest)": [{"r²SCAN+rVV10_energy_above_this_one_eV_a_cell": 0.78, "added_atoms": "2 H bonded to 1 C. Broken bonds of the surface's own: 1."}]}, "structure": {"about": "Relaxed in r²SCAN+rVV10, in Cartesian Å, and without its 64 deepest atoms.", "cell": [[10.652, 0.0, 0.0], [0.0, 10.068, 0.0], [0.0, 0.0, 29.0]], "added": ["H 9.95 5.51 12.54", "H 0.49 2.77 12.16"], "others": ["Si 0.03 5.08 11.33", "C 5.34 8.21 11.29", "C 5.33 3.18 11.28", "C 10.64 3.20 11.28", "C 0.03 8.20 11.27", "C 1.74 5.71 11.20", "C 3.58 0.69 11.20", "C 8.92 0.67 11.19", "C 7.07 5.72 11.19", "Si 5.15 9.95 11.06", "Si 5.50 4.92 11.05", "Si 1.62 7.44 11.04", "Si 10.48 9.92 11.04", "Si 9.02 2.40 11.02", "Si 6.92 7.45 11.01", "Si 3.76 2.42 11.00", "Si 4.45 7.55 9.79", "Si 9.78 7.53 9.79", "Si 6.21 2.52 9.79", "Si 2.65 5.06 9.77", "Si 2.66 0.00 9.76", "Si 8.02 5.05 9.75", "Si 7.98 10.07 9.75", "C 9.77 5.65 9.75", "C 6.22 0.63 9.75", "C 0.90 0.64 9.74", "C 4.42 5.67 9.74", "C 2.64 3.17 9.73", "Si 0.89 2.52 9.73", "C 2.69 8.20 9.73", "C 8.01 8.19 9.73", "C 7.98 3.17 9.72", "Si 0.01 5.04 8.20", "C 10.65 3.14 8.19", "C 5.34 3.13 8.19", "C 10.65 8.16 8.19", "C 5.32 8.17 8.19", "C 8.86 0.61 8.18", "C 1.79 5.65 8.18", "C 3.54 0.62 8.18", "C 7.12 5.65 8.18", "Si 1.78 7.54 8.18", "Si 5.34 5.02 8.18", "Si 5.31 10.05 8.17", "Si 10.64 10.05 8.17", "Si 3.56 2.51 8.17", "Si 7.10 7.54 8.17", "Si 8.88 2.50 8.17"]}, "run_times": ["r²SCAN+rVV10 relaxation of the starting surface in our DFT code, with other functionals' single points (112 atoms): 855 s on 16 vCPUs (Intel Xeon).", "r²SCAN+rVV10 relaxations of a gas in our DFT code, with other functionals' single points, 4 runs (1 to 2 atoms): 29 to 682 s each on 8 vCPUs (AMD EPYC).", "relaxations with the treatment undone, on the learned potential PET-MAD-S (1.6): 50 s on 16 vCPUs (Intel Xeon).", "r²SCAN+rVV10 relaxations of the surfaces that products leave behind, in our DFT code, with other functionals' single points, 3 runs (111 to 112 atoms): 2,286 to 5,822 s each on 16 vCPUs (AMD EPYC 9755, Intel Xeon).", "HSE06 single points in our DFT code, from r²SCAN+rVV10's states, 3 runs (112 to 114 atoms): 52 to 59 s each on one H100.", "basin hopping on the learned potentials PET-MAD-XS and PET-MAD-S (1.6), 2 runs (114 atoms): 1,203 to 1,588 s each on 16 vCPUs (AMD EPYC, Intel Xeon).", "r²SCAN+rVV10 relaxations of a coverage's candidates in our DFT code, with other functionals' single points, 2 runs (114 atoms): 1,842 to 2,412 s each on 16 vCPUs (AMD EPYC, Intel Xeon 6975P-C).", "relaxations with a learned potential, and not DFT (114 atoms): 1 s on one shared H100."]}